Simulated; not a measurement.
{"formula": "C9H16N3O2P", "space_group": "P2_1", "property": "electric field gradients and quadrupole couplings", "method": {"name": "r²SCAN+rVV10", "program": "dft", "known_error": "In our tests on 74 crystals, 83 quadrupole couplings of various elements lay typically 10% from the measured ones, and within 25% four times in five, though small ones can be far off."}, "notes": ["The gradients are for atoms at rest. Vzz is the tensor's principal value of largest size. A coupling is the size of eQVzz/h, for the isotope's tabulated quadrupole moment Q (Stone, IAEA, INDC(NDS)-0833, 2021). A site's number counts its element's sites in the structure's order.", "Our tests had no ²H, and no ¹⁴N in a molecule. Where water or a CH₃, NH₃ or NH₄ group turns, a measured coupling is an average, and can be far smaller.", "The remaining notes are on the crystal's structure and ground state.", "In a crystal of molecules, the gap in r²SCAN+rVV10 was typically 35 to 45% narrower than by G₀W₀ in our tests."], "caution": "Some of these results are doubtful; see the notes after them.", "values": {"sites": {"C1": {"Vzz_1e21_V_per_m2": 2.86, "asymmetry": 0.48}, "C2": {"Vzz_1e21_V_per_m2": 3.4, "asymmetry": 0.54}, "C3": {"Vzz_1e21_V_per_m2": 0.92, "asymmetry": 0.69}, "C4": {"Vzz_1e21_V_per_m2": 3.06, "asymmetry": 0.28}, "C5": {"Vzz_1e21_V_per_m2": 0.91, "asymmetry": 0.55}, "C6": {"Vzz_1e21_V_per_m2": 2.35, "asymmetry": 0.41}, "C7": {"Vzz_1e21_V_per_m2": 3.4, "asymmetry": 0.56}, "C8": {"Vzz_1e21_V_per_m2": -2.83, "asymmetry": 0.94}, "C9": {"Vzz_1e21_V_per_m2": -3.09, "asymmetry": 0.91}, "H1": {"Vzz_1e21_V_per_m2": 2.78, "asymmetry": 0.03, "isotope": "2H", "quadrupole_coupling_size_MHz": 0.192, "highest_NQR_line_MHz": 0.145}, "H2": {"Vzz_1e21_V_per_m2": 2.82, "asymmetry": 0.1, "isotope": "2H", "quadrupole_coupling_size_MHz": 0.195, "highest_NQR_line_MHz": 0.151}, "H3": {"Vzz_1e21_V_per_m2": 2.65, "asymmetry": 0.07, "isotope": "2H", "quadrupole_coupling_size_MHz": 0.183, "highest_NQR_line_MHz": 0.14}, "H4": {"Vzz_1e21_V_per_m2": 2.8, "asymmetry": 0.03, "isotope": "2H", "quadrupole_coupling_size_MHz": 0.193, "highest_NQR_line_MHz": 0.146}, "H5": {"Vzz_1e21_V_per_m2": 2.62, "asymmetry": 0.02, "isotope": "2H", "quadrupole_coupling_size_MHz": 0.181, "highest_NQR_line_MHz": 0.137}, "H6": {"Vzz_1e21_V_per_m2": 2.78, "asymmetry": 0.02, "isotope": "2H", "quadrupole_coupling_size_MHz": 0.192, "highest_NQR_line_MHz": 0.145}, "H7": {"Vzz_1e21_V_per_m2": 2.58, "asymmetry": 0.08, "isotope": "2H", "quadrupole_coupling_size_MHz": 0.178, "highest_NQR_line_MHz": 0.137}, "H8": {"Vzz_1e21_V_per_m2": 2.83, "asymmetry": 0.02, "isotope": "2H", "quadrupole_coupling_size_MHz": 0.195, "highest_NQR_line_MHz": 0.148}, "H9": {"Vzz_1e21_V_per_m2": 2.68, "asymmetry": 0.05, "isotope": "2H", "quadrupole_coupling_size_MHz": 0.185, "highest_NQR_line_MHz": 0.141}, "H10": {"Vzz_1e21_V_per_m2": 2.76, "asymmetry": 0.02, "isotope": "2H", "quadrupole_coupling_size_MHz": 0.19, "highest_NQR_line_MHz": 0.144}, "H11": {"Vzz_1e21_V_per_m2": 2.66, "asymmetry": 0.04, "isotope": "2H", "quadrupole_coupling_size_MHz": 0.184, "highest_NQR_line_MHz": 0.14}, "H12": {"Vzz_1e21_V_per_m2": 2.61, "asymmetry": 0.04, "isotope": "2H", "quadrupole_coupling_size_MHz": 0.181, "highest_NQR_line_MHz": 0.137}, "H13": {"Vzz_1e21_V_per_m2": 2.67, "asymmetry": 0.07, "isotope": "2H", "quadrupole_coupling_size_MHz": 0.185, "highest_NQR_line_MHz": 0.142}, "H14": {"Vzz_1e21_V_per_m2": 2.57, "asymmetry": 0.05, "isotope": "2H", "quadrupole_coupling_size_MHz": 0.178, "highest_NQR_line_MHz": 0.136}, "H15": {"Vzz_1e21_V_per_m2": 2.76, "asymmetry": 0.04, "isotope": "2H", "quadrupole_coupling_size_MHz": 0.19, "highest_NQR_line_MHz": 0.145}, "H16": {"Vzz_1e21_V_per_m2": 2.66, "asymmetry": 0.07, "isotope": "2H", "quadrupole_coupling_size_MHz": 0.184, "highest_NQR_line_MHz": 0.141}, "P": {"Vzz_1e21_V_per_m2": -12.0, "asymmetry": 0.23}, "O1": {"Vzz_1e21_V_per_m2": -14.8, "asymmetry": 0.29, "isotope": "17O", "quadrupole_coupling_size_MHz": 9.15, "highest_NQR_line_MHz": 2.7}, "O2": {"Vzz_1e21_V_per_m2": -14.6, "asymmetry": 0.32, "isotope": "17O", "quadrupole_coupling_size_MHz": 9.06, "highest_NQR_line_MHz": 2.67}, "N1": {"Vzz_1e21_V_per_m2": -9.02, "asymmetry": 0.06, "Vzz_axis": "at 90° to its shortest bond (to C)", "isotope": "14N", "quadrupole_coupling_size_MHz": 4.46, "highest_NQR_line_MHz": 3.41}, "N2": {"Vzz_1e21_V_per_m2": -8.86, "asymmetry": 0.08, "Vzz_axis": "at 89° to its shortest bond (to C)", "isotope": "14N", "quadrupole_coupling_size_MHz": 4.38, "highest_NQR_line_MHz": 3.37}, "N3": {"Vzz_1e21_V_per_m2": -11.3, "asymmetry": 0.04, "Vzz_axis": "at 75° to its shortest bond (to C)", "isotope": "14N", "quadrupole_coupling_size_MHz": 5.58, "highest_NQR_line_MHz": 4.24}}}, "structure": {"cell": {"a": 6.036, "b": 10.377, "c": 8.268, "beta": 99.9}, "sites": [["C", "2a", -0.0076, 0, 0.0954], ["C", "2a", 0.1368, 0.2013, 0.2213], ["C", "2a", 0.1363, 0.0338, 0.6275], ["C", "2a", 0.1581, 0.8411, 0.3809], ["C", "2a", 0.3256, 0.298, 0.2548], ["C", "2a", 0.3308, 0.8223, 0.0956], ["C", "2a", 0.3393, 0.0253, 0.5447], ["C", "2a", 0.3924, 0.0534, 0.1014], ["C", "2a", 0.468, 0.4219, 0.6583], ["H", "2a", -0.0153, 0.0564, 0.5393], ["H", "2a", 0.0203, 0.8608, 0.4461], ["H", "2a", 0.0538, 0.5002, 0.0392], ["H", "2a", 0.1528, 0.5334, 0.8551], ["H", "2a", 0.1078, 0.9426, 0.6872], ["H", "2a", 0.1644, 0.111, 0.7177], ["H", "2a", 0.22, 0.7443, 0.4171], ["H", "2a", 0.2674, 0.3806, 0.3168], ["H", "2a", 0.3083, 0.8243, 0.9617], ["H", "2a", 0.3725, 0.3307, 0.1395], ["H", "2a", 0.3523, 0.4995, 0.6132], ["H", "2a", 0.3744, 0.0491, 0.9672], ["H", "2a", 0.4118, 0.7315, 0.1393], ["H", "2a", 0.3896, 0.3278, 0.6279], ["H", "2a", 0.475, 0.2582, 0.3318], ["H", "2a", 0.483, 0.6264, 0.8531], ["P", "2a", 0.0488, 0.8291, 0.1566], ["O", "2a", 0.0482, 0.7241, 0.7394], ["O", "2a", 0.4997, 0.5996, 0.4168], ["N", "2a", 0.1759, 0.0901, 0.1445], ["N", "2a", 0.3395, 0.9335, 0.4282], ["N", "2a", 0.4746, 0.9291, 0.1647]], "relaxed_in": "r²SCAN+rVV10", "starting_structure": "a measured one from the Crystallography Open Database"}, "ground_state": {"method": "r²SCAN+rVV10", "program": "dft", "energy_above_hull_meV_per_atom": 236, "magnetic_order": "none"}, "notes_on_the_results": {"notes": ["By Löwdin's projections, N1's p orbital along the axis of Vzz holds 1.59 electrons, and the two across it 1.18 each on average; N2's p orbital along the axis of Vzz holds 1.59 electrons, and the two across it 1.18 each on average; N3's p orbital along the axis of Vzz holds 1.69 electrons, and the two across it 1.13 each on average. These counts move charge from anions to cations, so they compare only between sites with like neighbours, and to about 0.03 electron. In our tests such counts followed large changes of a gradient, but not always those of about 10%.", "Where the asymmetry is near 1, Vzz's sign and axis say little."]}, "run_times": {"this_property": ["r²SCAN+rVV10 single point with electric field gradients (62 atoms, 72 k-points): 12 s on 16 vCPUs (AMD EPYC).", "r²SCAN+rVV10 single point (62 atoms, 72 k-points): 24 s on 16 vCPUs (AMD EPYC).", "Together these used 9.6 vCPU-minutes."]}}